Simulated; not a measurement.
{"series": "H₂S splitting across the bonds of organosilicate glass (SiCOH) with CH₂ as a quarter of its bridges", "what_changes": "the bond", "about": "These values are gathered from the members' own records, and the series may have further members that aren't given here. A pair of members is compared in the methods that have both. The methods disagree on it if two put it in opposite orders, each by more than any stated margin, and it's otherwise too close to tell if one is within that margin. Signs are counted likewise. A percentage is null where the mean size is within the margin. Agreement between methods doesn't show that they're right.", "quantities": [{"quantity": "the lowest top over the free gas, in eV", "methods_and_checks": ["Plane-wave PAW DFT in VASP 6.6.1, at Γ, in periodic amorphous cells with no surface, which a learned potential quenched or annealed and DFT relaxed. The learned potential PET-MAD searched the bonds, and r²SCAN+rVV10 repeated a few. The other methods are single points at its structures. A molecule H–Y splits across a bond M–X, to give M–Y and X–H. It reacts, with no second one to help it, and energies have no zero-point term. A top is a path's highest saddle, and its barrier counts from the lowest minimum found before it, inside the film. A lowest value is among the few bonds that DFT repeated, and a typical one is a mean over about three near the potential's median. Energies over the free gas include the strain of making room in a cell of fixed volume, which a surface would spare, and which can outweigh the bonds' own energies in a dense film or for a large molecule. At a metal, Y usually ends among several cations, of which M is only one and needn't be the nearest, so a film's different bonds can give much the same products. In a silicate X may have no second Si, so that the reaction there cuts no bridge between two Si. These reactions missed our thin check against measurements: the lowest energies of reaction were about 1.1 eV (530%) too low, the measured ones lay between our lowest and typical ones, and one of three orders was wrong. In small molecules all four functionals put such tops about 0.2 eV (15%) under CCSD(T)'s, so their agreement doesn't bound the error. A typical value is also unsure by about 0.2 eV (11 to 27%), from the choice of bonds. In films with a metal, a harder search moved values by up to 0.4 eV (about half their size), and a large molecule's typical ones by far more."], "members": [{"member": "Si–C", "r²SCAN+rVV10": 1.77, "r²SCAN": 2.06, "rev-vdW-DF2": 1.74, "PBE0-D3(BJ)": 1.79}, {"member": "Si–O", "r²SCAN+rVV10": 1.43, "r²SCAN": 1.74, "rev-vdW-DF2": 1.3, "PBE0-D3(BJ)": 1.41}], "agreement": {"margin": 0.1, "all methods": {"on_each_member's_sign": {"agree": 2, "disagree": 0}, "on_each_pair's_order": {"agree": 1, "disagree": 0}}, "r²SCAN against r²SCAN+rVV10": {"on_each_member's_sign": {"agree": 2, "disagree": 0}, "on_each_pair's_order": {"agree": 1, "disagree": 0}, "mean_difference": 0.3, "mean_absolute_difference_as_percent_of_the_mean_size": 18.8, "mean_absolute_difference_in_changes_between_members_as_percent_of_their_mean_size": 5.9}, "rev-vdW-DF2 against r²SCAN+rVV10": {"on_each_member's_sign": {"agree": 2, "disagree": 0}, "on_each_pair's_order": {"agree": 1, "disagree": 0}, "mean_difference": -0.08, "mean_absolute_difference_as_percent_of_the_mean_size": 5.0, "mean_absolute_difference_in_changes_between_members_as_percent_of_their_mean_size": 29.4}, "PBE0-D3(BJ) against r²SCAN+rVV10": {"on_each_member's_sign": {"agree": 2, "disagree": 0}, "on_each_pair's_order": {"agree": 1, "disagree": 0}, "mean_difference": 0.0, "mean_absolute_difference_as_percent_of_the_mean_size": 1.3, "mean_absolute_difference_in_changes_between_members_as_percent_of_their_mean_size": 11.8}}}, {"quantity": "the barrier at the bond with the lowest top, in eV", "methods_and_checks": ["Plane-wave PAW DFT in VASP 6.6.1, at Γ, in periodic amorphous cells with no surface, which a learned potential quenched or annealed and DFT relaxed. The learned potential PET-MAD searched the bonds, and r²SCAN+rVV10 repeated a few. The other methods are single points at its structures. A molecule H–Y splits across a bond M–X, to give M–Y and X–H. It reacts, with no second one to help it, and energies have no zero-point term. A top is a path's highest saddle, and its barrier counts from the lowest minimum found before it, inside the film. A lowest value is among the few bonds that DFT repeated, and a typical one is a mean over about three near the potential's median. Energies over the free gas include the strain of making room in a cell of fixed volume, which a surface would spare, and which can outweigh the bonds' own energies in a dense film or for a large molecule. At a metal, Y usually ends among several cations, of which M is only one and needn't be the nearest, so a film's different bonds can give much the same products. In a silicate X may have no second Si, so that the reaction there cuts no bridge between two Si. These reactions missed our thin check against measurements: the lowest energies of reaction were about 1.1 eV (530%) too low, the measured ones lay between our lowest and typical ones, and one of three orders was wrong. In small molecules all four functionals put such tops about 0.2 eV (15%) under CCSD(T)'s, so their agreement doesn't bound the error. A typical value is also unsure by about 0.2 eV (11 to 27%), from the choice of bonds. In films with a metal, a harder search moved values by up to 0.4 eV (about half their size), and a large molecule's typical ones by far more."], "members": [{"member": "Si–C", "r²SCAN+rVV10": 2.36, "r²SCAN": 2.36, "rev-vdW-DF2": 2.31, "PBE0-D3(BJ)": 2.4}, {"member": "Si–O", "r²SCAN+rVV10": 1.59, "r²SCAN": 1.6, "rev-vdW-DF2": 1.39, "PBE0-D3(BJ)": 1.61}], "agreement": {"margin": 0.1, "all methods": {"on_each_member's_sign": {"agree": 2, "disagree": 0}, "on_each_pair's_order": {"agree": 1, "disagree": 0}}, "r²SCAN against r²SCAN+rVV10": {"on_each_member's_sign": {"agree": 2, "disagree": 0}, "on_each_pair's_order": {"agree": 1, "disagree": 0}, "mean_difference": 0.005, "mean_absolute_difference_as_percent_of_the_mean_size": 0.3, "mean_absolute_difference_in_changes_between_members_as_percent_of_their_mean_size": 1.3}, "rev-vdW-DF2 against r²SCAN+rVV10": {"on_each_member's_sign": {"agree": 2, "disagree": 0}, "on_each_pair's_order": {"agree": 1, "disagree": 0}, "mean_difference": -0.125, "mean_absolute_difference_as_percent_of_the_mean_size": 6.3, "mean_absolute_difference_in_changes_between_members_as_percent_of_their_mean_size": 19.5}, "PBE0-D3(BJ) against r²SCAN+rVV10": {"on_each_member's_sign": {"agree": 2, "disagree": 0}, "on_each_pair's_order": {"agree": 1, "disagree": 0}, "mean_difference": 0.03, "mean_absolute_difference_as_percent_of_the_mean_size": 1.5, "mean_absolute_difference_in_changes_between_members_as_percent_of_their_mean_size": 2.6}}}, {"quantity": "the lowest energy of reaction, in eV", "methods_and_checks": ["Plane-wave PAW DFT in VASP 6.6.1, at Γ, in periodic amorphous cells with no surface, which a learned potential quenched or annealed and DFT relaxed. The learned potential PET-MAD searched the bonds, and r²SCAN+rVV10 repeated a few. The other methods are single points at its structures. A molecule H–Y splits across a bond M–X, to give M–Y and X–H. It reacts, with no second one to help it, and energies have no zero-point term. A top is a path's highest saddle, and its barrier counts from the lowest minimum found before it, inside the film. A lowest value is among the few bonds that DFT repeated, and a typical one is a mean over about three near the potential's median. Energies over the free gas include the strain of making room in a cell of fixed volume, which a surface would spare, and which can outweigh the bonds' own energies in a dense film or for a large molecule. At a metal, Y usually ends among several cations, of which M is only one and needn't be the nearest, so a film's different bonds can give much the same products. In a silicate X may have no second Si, so that the reaction there cuts no bridge between two Si. These reactions missed our thin check against measurements: the lowest energies of reaction were about 1.1 eV (530%) too low, the measured ones lay between our lowest and typical ones, and one of three orders was wrong. In small molecules all four functionals put such tops about 0.2 eV (15%) under CCSD(T)'s, so their agreement doesn't bound the error. A typical value is also unsure by about 0.2 eV (11 to 27%), from the choice of bonds. In films with a metal, a harder search moved values by up to 0.4 eV (about half their size), and a large molecule's typical ones by far more."], "members": [{"member": "Si–C", "r²SCAN+rVV10": -0.64, "r²SCAN": -0.35, "rev-vdW-DF2": -0.62, "PBE0-D3(BJ)": -0.74}, {"member": "Si–O", "r²SCAN+rVV10": 0.33, "r²SCAN": 0.61, "rev-vdW-DF2": 0.28, "PBE0-D3(BJ)": 0.26}], "agreement": {"margin": 0.1, "all methods": {"on_each_member's_sign": {"agree": 2, "disagree": 0}, "on_each_pair's_order": {"agree": 1, "disagree": 0}}, "r²SCAN against r²SCAN+rVV10": {"on_each_member's_sign": {"agree": 2, "disagree": 0}, "on_each_pair's_order": {"agree": 1, "disagree": 0}, "mean_difference": 0.285, "mean_absolute_difference_as_percent_of_the_mean_size": 58.8, "mean_absolute_difference_in_changes_between_members_as_percent_of_their_mean_size": 1.0}, "rev-vdW-DF2 against r²SCAN+rVV10": {"on_each_member's_sign": {"agree": 2, "disagree": 0}, "on_each_pair's_order": {"agree": 1, "disagree": 0}, "mean_difference": -0.015, "mean_absolute_difference_as_percent_of_the_mean_size": 7.2, "mean_absolute_difference_in_changes_between_members_as_percent_of_their_mean_size": 7.2}, "PBE0-D3(BJ) against r²SCAN+rVV10": {"on_each_member's_sign": {"agree": 2, "disagree": 0}, "on_each_pair's_order": {"agree": 1, "disagree": 0}, "mean_difference": -0.085, "mean_absolute_difference_as_percent_of_the_mean_size": 17.5, "mean_absolute_difference_in_changes_between_members_as_percent_of_their_mean_size": 3.1}}}, {"quantity": "a typical top over the free gas, in eV", "methods_and_checks": ["Plane-wave PAW DFT in VASP 6.6.1, at Γ, in periodic amorphous cells with no surface, which a learned potential quenched or annealed and DFT relaxed. The learned potential PET-MAD searched the bonds, and r²SCAN+rVV10 repeated a few. The other methods are single points at its structures. A molecule H–Y splits across a bond M–X, to give M–Y and X–H. It reacts, with no second one to help it, and energies have no zero-point term. A top is a path's highest saddle, and its barrier counts from the lowest minimum found before it, inside the film. A lowest value is among the few bonds that DFT repeated, and a typical one is a mean over about three near the potential's median. Energies over the free gas include the strain of making room in a cell of fixed volume, which a surface would spare, and which can outweigh the bonds' own energies in a dense film or for a large molecule. At a metal, Y usually ends among several cations, of which M is only one and needn't be the nearest, so a film's different bonds can give much the same products. In a silicate X may have no second Si, so that the reaction there cuts no bridge between two Si. These reactions missed our thin check against measurements: the lowest energies of reaction were about 1.1 eV (530%) too low, the measured ones lay between our lowest and typical ones, and one of three orders was wrong. In small molecules all four functionals put such tops about 0.2 eV (15%) under CCSD(T)'s, so their agreement doesn't bound the error. A typical value is also unsure by about 0.2 eV (11 to 27%), from the choice of bonds. In films with a metal, a harder search moved values by up to 0.4 eV (about half their size), and a large molecule's typical ones by far more."], "members": [{"member": "Si–C", "note": "It's over 3 bonds.", "r²SCAN+rVV10": 2.43, "r²SCAN": 2.73, "rev-vdW-DF2": 2.44, "PBE0-D3(BJ)": 2.45}, {"member": "Si–O", "note": "It's over 3 bonds. M and X stay bonded at 1 of them.", "r²SCAN+rVV10": 2.24, "r²SCAN": 2.57, "rev-vdW-DF2": 2.11, "PBE0-D3(BJ)": 2.19}], "agreement": {"margin": 0.1, "all methods": {"on_each_member's_sign": {"agree": 2, "disagree": 0}, "on_each_pair's_order": {"agree": 1, "disagree": 0}}, "r²SCAN against r²SCAN+rVV10": {"on_each_member's_sign": {"agree": 2, "disagree": 0}, "on_each_pair's_order": {"agree": 1, "disagree": 0}, "mean_difference": 0.315, "mean_absolute_difference_as_percent_of_the_mean_size": 13.5, "mean_absolute_difference_in_changes_between_members_as_percent_of_their_mean_size": 15.8}, "rev-vdW-DF2 against r²SCAN+rVV10": {"on_each_member's_sign": {"agree": 2, "disagree": 0}, "on_each_pair's_order": {"agree": 1, "disagree": 0}, "mean_difference": -0.06, "mean_absolute_difference_as_percent_of_the_mean_size": 3.0, "mean_absolute_difference_in_changes_between_members_as_percent_of_their_mean_size": 73.7}, "PBE0-D3(BJ) against r²SCAN+rVV10": {"on_each_member's_sign": {"agree": 2, "disagree": 0}, "on_each_pair's_order": {"agree": 1, "disagree": 0}, "mean_difference": -0.015, "mean_absolute_difference_as_percent_of_the_mean_size": 1.5, "mean_absolute_difference_in_changes_between_members_as_percent_of_their_mean_size": 36.8}}}, {"quantity": "a typical barrier, in eV", "methods_and_checks": ["Plane-wave PAW DFT in VASP 6.6.1, at Γ, in periodic amorphous cells with no surface, which a learned potential quenched or annealed and DFT relaxed. The learned potential PET-MAD searched the bonds, and r²SCAN+rVV10 repeated a few. The other methods are single points at its structures. A molecule H–Y splits across a bond M–X, to give M–Y and X–H. It reacts, with no second one to help it, and energies have no zero-point term. A top is a path's highest saddle, and its barrier counts from the lowest minimum found before it, inside the film. A lowest value is among the few bonds that DFT repeated, and a typical one is a mean over about three near the potential's median. Energies over the free gas include the strain of making room in a cell of fixed volume, which a surface would spare, and which can outweigh the bonds' own energies in a dense film or for a large molecule. At a metal, Y usually ends among several cations, of which M is only one and needn't be the nearest, so a film's different bonds can give much the same products. In a silicate X may have no second Si, so that the reaction there cuts no bridge between two Si. These reactions missed our thin check against measurements: the lowest energies of reaction were about 1.1 eV (530%) too low, the measured ones lay between our lowest and typical ones, and one of three orders was wrong. In small molecules all four functionals put such tops about 0.2 eV (15%) under CCSD(T)'s, so their agreement doesn't bound the error. A typical value is also unsure by about 0.2 eV (11 to 27%), from the choice of bonds. In films with a metal, a harder search moved values by up to 0.4 eV (about half their size), and a large molecule's typical ones by far more."], "members": [{"member": "Si–C", "note": "It's over 3 bonds.", "r²SCAN+rVV10": 2.95, "r²SCAN": 2.97, "rev-vdW-DF2": 2.94, "PBE0-D3(BJ)": 3.0}, {"member": "Si–O", "note": "It's over 3 bonds. M and X stay bonded at 1 of them.", "r²SCAN+rVV10": 2.47, "r²SCAN": 2.52, "rev-vdW-DF2": 2.33, "PBE0-D3(BJ)": 2.46}], "agreement": {"margin": 0.1, "all methods": {"on_each_member's_sign": {"agree": 2, "disagree": 0}, "on_each_pair's_order": {"agree": 1, "disagree": 0}}, "r²SCAN against r²SCAN+rVV10": {"on_each_member's_sign": {"agree": 2, "disagree": 0}, "on_each_pair's_order": {"agree": 1, "disagree": 0}, "mean_difference": 0.035, "mean_absolute_difference_as_percent_of_the_mean_size": 1.3, "mean_absolute_difference_in_changes_between_members_as_percent_of_their_mean_size": 6.2}, "rev-vdW-DF2 against r²SCAN+rVV10": {"on_each_member's_sign": {"agree": 2, "disagree": 0}, "on_each_pair's_order": {"agree": 1, "disagree": 0}, "mean_difference": -0.075, "mean_absolute_difference_as_percent_of_the_mean_size": 2.8, "mean_absolute_difference_in_changes_between_members_as_percent_of_their_mean_size": 27.1}, "PBE0-D3(BJ) against r²SCAN+rVV10": {"on_each_member's_sign": {"agree": 2, "disagree": 0}, "on_each_pair's_order": {"agree": 1, "disagree": 0}, "mean_difference": 0.02, "mean_absolute_difference_as_percent_of_the_mean_size": 1.1, "mean_absolute_difference_in_changes_between_members_as_percent_of_their_mean_size": 12.5}}}, {"quantity": "a typical energy of reaction, in eV", "methods_and_checks": ["Plane-wave PAW DFT in VASP 6.6.1, at Γ, in periodic amorphous cells with no surface, which a learned potential quenched or annealed and DFT relaxed. The learned potential PET-MAD searched the bonds, and r²SCAN+rVV10 repeated a few. The other methods are single points at its structures. A molecule H–Y splits across a bond M–X, to give M–Y and X–H. It reacts, with no second one to help it, and energies have no zero-point term. A top is a path's highest saddle, and its barrier counts from the lowest minimum found before it, inside the film. A lowest value is among the few bonds that DFT repeated, and a typical one is a mean over about three near the potential's median. Energies over the free gas include the strain of making room in a cell of fixed volume, which a surface would spare, and which can outweigh the bonds' own energies in a dense film or for a large molecule. At a metal, Y usually ends among several cations, of which M is only one and needn't be the nearest, so a film's different bonds can give much the same products. In a silicate X may have no second Si, so that the reaction there cuts no bridge between two Si. These reactions missed our thin check against measurements: the lowest energies of reaction were about 1.1 eV (530%) too low, the measured ones lay between our lowest and typical ones, and one of three orders was wrong. In small molecules all four functionals put such tops about 0.2 eV (15%) under CCSD(T)'s, so their agreement doesn't bound the error. A typical value is also unsure by about 0.2 eV (11 to 27%), from the choice of bonds. In films with a metal, a harder search moved values by up to 0.4 eV (about half their size), and a large molecule's typical ones by far more."], "members": [{"member": "Si–C", "note": "It's over 3 bonds.", "r²SCAN+rVV10": 0.53, "r²SCAN": 0.83, "rev-vdW-DF2": 0.64, "PBE0-D3(BJ)": 0.48}, {"member": "Si–O", "note": "It's over 3 bonds. M and X stay bonded at 1 of them.", "r²SCAN+rVV10": 1.69, "r²SCAN": 2.03, "rev-vdW-DF2": 1.57, "PBE0-D3(BJ)": 1.64}], "agreement": {"margin": 0.1, "all methods": {"on_each_member's_sign": {"agree": 2, "disagree": 0}, "on_each_pair's_order": {"agree": 1, "disagree": 0}}, "r²SCAN against r²SCAN+rVV10": {"on_each_member's_sign": {"agree": 2, "disagree": 0}, "on_each_pair's_order": {"agree": 1, "disagree": 0}, "mean_difference": 0.32, "mean_absolute_difference_as_percent_of_the_mean_size": 28.8, "mean_absolute_difference_in_changes_between_members_as_percent_of_their_mean_size": 3.4}, "rev-vdW-DF2 against r²SCAN+rVV10": {"on_each_member's_sign": {"agree": 2, "disagree": 0}, "on_each_pair's_order": {"agree": 1, "disagree": 0}, "mean_difference": -0.005, "mean_absolute_difference_as_percent_of_the_mean_size": 10.4, "mean_absolute_difference_in_changes_between_members_as_percent_of_their_mean_size": 19.8}, "PBE0-D3(BJ) against r²SCAN+rVV10": {"on_each_member's_sign": {"agree": 2, "disagree": 0}, "on_each_pair's_order": {"agree": 1, "disagree": 0}, "mean_difference": -0.05, "mean_absolute_difference_as_percent_of_the_mean_size": 4.5, "mean_absolute_difference_in_changes_between_members_as_percent_of_their_mean_size": 0.0}}}]}